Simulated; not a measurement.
{"formula": "SiO2", "space_group": "Cc", "property": "surface energy and band edges", "of": {"face": "(1 1 0)", "terminations": ["O, with Si at 1.06 Å beneath it as cut", "O, with SiO at 0.96 Å beneath it as cut"]}, "method": {"name": "r²SCAN on a slab, with HSE06 for the band edges that are marked so", "program": "dft", "known_error": "In our tests on ten faces, ionisation energies were on average 0.4 eV off in HSE06 and 0.8 in r²SCAN, and up to 1.1 and 1.7 too low (MgO), and seven faces' affinities 0.3 and 0.4 eV off on average, and up to 0.9 and 1.2; the surface energy is untested."}, "notes": ["The cut parts groups that share a corner in the crystal, and leaves the bridging O on only one of them. Such a face may bond again in a way that wasn't found, and lie much lower.", "The band edges are the crystal's own, and leave out the face's states in the gap, which either side may hold.", "The cut breaks 4.8 Si–O (1.61 Å) bonds per nm², for the two new faces together.", "The slab's two sides differ, so its energy and stress are their means, and any pair of numbers is in the order of the terminations.", "The slab is bare and stoichiometric. A learned potential (PET-OMat) chose its cut and starting positions, from which r²SCAN relaxed it, with its middle held. A reconstruction may have been missed.", "The remaining notes are on the crystal's structure and ground state.", "The gap in r²SCAN is typically 20 to 30% too narrow, by our tests."], "caution": "Some of these results are doubtful; see the notes after them.", "structure": {"cell": {"a": 5.053, "b": 8.613, "c": 8.282, "beta": 91.94}, "sites": [["Si", "4a", 0, 0.1262, 0], ["Si", "4a", 0.0026, 0.2096, 0.6257], ["O", "4a", 0.2995, 0.1562, 0.0661], ["O", "4a", 0.301, 0.2705, 0.6041], ["O", "4a", 0.4402, 0.4433, 0.0183], ["O", "4a", 0.4624, 0.328, 0.313]], "relaxed_in": "r²SCAN", "starting_structure": "a calculated one from the Materials Project", "slab": {"atoms": 60, "thickness_A": 21.8, "surface_cell": {"a": 4.99, "b": 8.28, "gamma": 91.0}}}, "values": {"mean_surface_energy_J_per_m2": 2.03, "ionisation_energy_eV": [9.78, 9.92], "electron_affinity_eV": [3.43, 3.58], "ionisation_energy_hse06_eV": [10.7, 10.84], "electron_affinity_hse06_eV": [3.2, 3.34], "filled_surface_states_above_valence_top_eV": 3.06, "empty_surface_states_below_conduction_bottom_eV": 1.2, "mean_tensile_surface_stress_averaged_over_directions_N_per_m": 0.7, "outer_atoms_move_out_from_slab_middle_A": [{"O": -0.22}, {"O": -0.26}]}, "measured": ["Measured on SiO2 (amorphous): electron affinity 0.9 eV (298 K).", "Measured on SiO2 (amorphous): electron affinity 0.9 eV (300 K, approximate).", "Measured on SiO2 (phase not stated): electron affinity 0.9 eV.", "Measured on SiO2 (amorphous): ionisation energy 9.4 eV.", "Measured on SiO2 (phase not stated): mean surface energy 0.3 J/m².", "Measured on SiO2 (amorphous): mean surface energy 0.26 J/m² (296 K, total surface energy (enthalpy), heat of solution).", "Measured on SiO2 (phase not stated): mean surface energy 0.307 J/m² (silica)."], "ground_state": {"method": "r²SCAN", "program": "dft", "energy_above_hull_meV_per_atom": 8, "magnetic_order": "none"}, "notes_on_the_results": {"notes": ["The face's states suggest that broken Si–O bonds are left dangling, and a face that rebonds can have a far lower energy and other band edges.", "The gap is wider than any in our tests, so the band edges may be off by more than in those.", "Another cut of this face gives 1.39 J/m², as the mean of its two sides.", "The remaining notes are on the crystal's structure and ground state.", "The crystal lies 8 meV per atom above another structure of this formula, a measured one (COD 9005017) in space group P3_221."]}, "run_times": {"this_property": ["The learned potential PET-OMat, first guess at the structure, which DFT may not use (12 atoms): 10 s on 4 vCPUs (AMD EPYC).", "The learned potential PET-OMat, screening and relaxations of candidate slabs, 3 runs (at most 128 atoms): from 1.9 min (1 face) to 12 min (12 faces) on 16 vCPUs (AMD EPYC), summing to 18 min.", "r²SCAN relaxation in a fixed cell, 8 runs (8 k-points, cell with vacuum): from 14 s (36 atoms, 6 steps) to 90 s (48 atoms, 22 steps) on 16 vCPUs (AMD EPYC), summing to 6.5 min.", "r²SCAN single point, 17 runs: from 14 s (36 atoms, 12 k-points, cell with vacuum) to 4.4 min (72 atoms, 77 k-points, cell with vacuum) on 16 vCPUs (AMD EPYC), summing to 17 min.", "r²SCAN single point, 6 runs: from 14 s (12 atoms, 90 k-points) to 28 s (36 atoms, 6 k-points, cell with vacuum) on 4 vCPUs (AMD EPYC), summing to 2.1 min.", "r²SCAN single point with band energies, 4 runs (bands at 29 k-points, cell with vacuum): from 55 s (60 atoms, 15 k-points) to 1.7 min (72 atoms, 12 k-points) on 16 vCPUs (AMD EPYC), summing to 4.8 min.", "r²SCAN single point with band energies, 2 runs (12 atoms, bands at 1 k-point): 6 s (30 k-points) and 7 s (45 k-points) on 4 vCPUs (AMD EPYC).", "HSE06 single point with band energies (12 atoms, 30 k-points, bands at 1 k-point): 12 s on 16 vCPUs (AMD EPYC).", "HSE06 single point, 4 runs (6 k-points, cell with vacuum): from 3.7 min (36 atoms) to 8.6 min (48 atoms) on 16 vCPUs (AMD EPYC), summing to 23 min.", "Together these used 19 vCPU-hours.", "These runs were for 4 cuts of its faces together."]}}